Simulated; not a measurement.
{"formula": "Ba2TiO4", "space_group": "P2_1/c", "property": "orbital make-up of the electronic states", "method": {"name": "r²SCAN, with Löwdin's projections of the states", "program": "our DFT code", "known_error": "In our tests on 61 crystals, our DFT code and VASP agreed within 0.05 eV on a centre and 1 point on a share nine times in ten, but another choice of orbitals often changes a share by 10 to 60% of itself, and typically moves a centre by 0.1 eV, or by 0.3 for an early metal's d and 0.7 for a metal's p."}, "notes": ["Our DFT code projects the states on free atoms' orbitals, made orthogonal by Löwdin's method, and our own script averages over energy, so counts and shares are approximate.", "A shell's centre is the mean energy of the middle 80% of its filled states, over all its element's atoms, and its marks are the means around their 10% and 90% points. Its count includes its share of the bonds, so a formally empty shell has one too.", "What a shell has below the lowest energy that is counted, as in the 2s bands of N, O and F, is left out, so its count can be short.", "Energies are from the valence-band top, and states are counted down to −12 eV, or −17 for Ba 5p. A shell may have gaps between its marks, so its centre is a mean and needn't be a level. Weight in a distant band can pull a mark far out, and the centre too.", "The shares of the highest filled and the lowest empty state are means over any states that are degenerate with them. Those within 0.3 eV can differ, since a flatter band nearby can outweigh that state.", "The rest of the states lies in shells that aren't named, such as most elements' outer s, or in no orbital, as between the atoms. Most metals' empty p shells aren't projected on, so their neighbours' counts and shares take in part of that weight.", "The empty d shell of Ba is projected on for the shares, and not for the counts.", "The d shell of Ba is wide enough to take in part of the neighbours' states, so its weight in the filled states can be too high.", "These states are calculated without spin–orbit coupling, which would split Ba 5p.", "The remaining notes are on the crystal's structure and ground state.", "In a wide-gap oxide of Ti, V, Nb, Ta, Mo or W, the gap in r²SCAN is typically 0 to 15% below the measured edge of absorption, by our tests."], "structure": {"cell": {"a": 6.147, "b": 7.682, "c": 11.873, "beta": 117.45}, "sites": [["Ba", "4e", 0.0252, -0.0011, 0.3007], ["Ba", "4e", 0.3069, 0.1595, 0.0744], ["Ti", "4e", 0.3434, 0.72, 0.0828], ["O", "4e", 0.1425, 0.6754, 0.6375], ["O", "4e", 0.2591, 0.6813, 0.428], ["O", "4e", 0.2791, 0.0091, 0.5656], ["O", "4e", 0.3336, 0.2397, 0.8116]], "relaxed_in": "r²SCAN", "starting_structure": "a measured one from the Crystallography Open Database"}, "values": {"filled_shells": {"Ba 5p": {"electrons_per_atom": 6.0, "centre_eV": -10.38, "lower_mark_eV": -10.8, "upper_mark_eV": -9.6}, "Ti 3d": {"electrons_per_atom": 2.2, "centre_eV": -1.94, "lower_mark_eV": -2.4, "upper_mark_eV": -1.4}, "O 2p": {"electrons_per_atom": 5.1, "centre_eV": -1.32, "lower_mark_eV": -2.2, "upper_mark_eV": -0.4}}, "shares_within_0.3_eV_of_the_valence_band_top_percent": {"O 2p": 94, "Ba 5d": 3, "Ti 3d": 1, "the rest": 2}, "shares_within_0.3_eV_of_the_conduction_band_bottom_percent": {"Ti 3d": 44, "Ba 5d": 39, "O 2p": 9, "the rest": 8}, "shares_of_the_highest_filled_state_percent": {"O 2p": 95, "Ba 5d": 2, "the rest": 3}, "shares_of_the_lowest_empty_state_percent": {"Ba 5d": 42, "Ti 3d": 18, "O 2p": 7, "the rest": 32}}, "ground_state": {"method": "r²SCAN", "program": "our DFT code", "energy_above_hull_meV_per_atom": 0, "magnetic_order": "none"}, "notes_on_the_results": {"notes": ["The highest energy at which Ba 5p holds most of the states is −9.88 eV, and the next band begins 7.35 eV above that."]}, "run_times": {"this_property": ["Our DFT code, r²SCAN single point with density of states, 2 runs (28 atoms, 48 k-points, 432-point k-mesh for the density of states): 72 s to 2.0 min each on 16 vCPUs.", "Of these, the runs added for the analysis of the shells used 31 vCPU-minutes.", "Of these, the runs added for the analysis of the band edges used 19 vCPU-minutes."]}}